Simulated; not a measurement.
{"material": "amorphous SiO₂/largely crystalline HfO₂ with an oxide layer of 75% Gd and 25% V", "family": "dipole layers between amorphous silica and largely crystalline hafnia", "design": {"dopant": "V", "codopant": "Gd", "share": 75}, "added_cations_1e14_per_cm2": {"Gd": 5.44, "V": 1.81}, "method": "Learned potentials made this structure. NEP89 quenched the two films, and PET-MAD relaxed them, and then, with every mass set to 25 u, melted the middle of the stack at 5000 K, held it at 3200 K for 4.5 ps, cooled it to 1400 K in 9 ps and then to 100 K, and relaxed it. r²SCAN in VASP at 420 eV (PAW, Γ point, dipole correction) then relaxed it for up to 12 steps, towards 0.12 eV/Å. Atoms tagged 0 stayed where the potentials put them, and those tagged 2 moved as one body. A threshold shift is the vacuum step of a blank, which is the same stack with a layer of HfO₂, less this stack's. The learned potential is poor for open 4f shells, so it melted Y in place of Gd, and only the DFT relaxation tells the two apart. There Gd is trivalent, with its 4f electrons held in the core, so their levels are left out of the gap. Our DFT code has no PAW file of Eu, Gd or Yb with 4f in the core, so VASP calculated these cells. The undoped ones are our DFT code's.", "check_against_measurements": "This method missed its check: for six elements, differences between mean shifts were 0.32 V off, where 0.25 was allowed and predicting no change gives 0.44. That supports a large change's direction, and not its size. The other quantities are unchecked. Measured with Gd alone, in other stacks: about −0.35 V from a cap of unknown dose, though +0.11 V without the gate's silicon overlayer (Caraveo-Frescas et al., Applied Physics Letters, 2012). No measured shift was compared for V.", "limits": "There is no silicon channel, gate metal or fixed charge, and the layer was put at the interface by hand. The potentials have no explicit long-range electrostatics. PET-MAD's energies favour large dipoles more than r²SCAN's do, so it probably exaggerates differences between layers. The slab's free faces can set its gap. The melt's height is fixed by an assumed volume for each oxide, which the added thickness mostly repeats.", "note": "This is one small glass. Its step scatters from glass to glass by 0.6 to 1.2 V, depending on the layer, so only the mean of many is a prediction. A state's shares are of its weight inside VASP's PAW spheres, and another division would give other shares.", "zero_of_the_shifts": "The blank only adds HfO₂ to HfO₂, which should shift nothing, yet its vacuum step lies 0.26 ± 0.05 V from that of the stack with no layer, for an unknown cause. So the zero of these shifts is unsure by about that much, and those from the blank were mostly more negative than the measured ones.", "threshold_shift_of_all_cells_V": {"mean": -0.349, "standard_error": 0.066, "cells": 128, "mean_from_the_stack_with_no_layer": -0.084}, "r2SCAN": {"vacuum_step_hafnia_less_silica_eV": -0.678, "slab_gap_eV": 1.617, "highest_filled_state_shares": {"O": 0.89, "Si": 0.0, "Hf": 0.08, "V": 0.0, "Gd": 0.03}, "lowest_empty_state_shares": {"O": 0.18, "Si": 0.0, "Hf": 0.0, "V": 0.79, "Gd": 0.03}, "threshold_shift_V": -0.881, "largest_force_left_eV_per_angstrom": 0.312, "dopants": {"Gd": {"effective_coordination_number": 5.18, "oxygen_bond_angstrom": 2.27, "share_of_its_oxygens_on_Si": 0.44, "share_of_its_oxygens_on_Hf": 0.4}, "V": {"effective_coordination_number": 3.61, "oxygen_bond_angstrom": 1.711, "share_of_its_oxygens_on_Si": 0.29, "share_of_its_oxygens_on_Hf": 0.0}}, "Si_O_Si_bridges": 40, "oxygens_on_one_Si": 16, "O_O_bonds": 0}, "structure_from_the_learned_potentials": {"cell_angstrom": [10.5, 10.5, 30.0], "elements": "O O Si O O O O Si Si O O Si O O O Si O O Si Si Si O O Si O O O Si O O Si Si O O O O O Si Si O O O Si Si O O Si O O Si O O O O O O O O O Si O Si Si O O O O Si Si O O Si O Hf O Hf O Hf Hf O O Hf Hf O O O O Hf O O O O O O O Hf O Hf O Hf O Hf O O Hf O O Hf O O O Hf O Hf O O O O O Hf O O O Hf O O O O Hf Hf O Hf Hf Hf O O O Hf O O O O O Hf O O V O O Gd O O O Gd O O O O Gd O Gd Gd Gd V O O", "tags": "0111010001010011100100100000110011000100101011101110101000011010111101111122111211212222112221121111121221112222222211111211121212211212222112221111111111111111111111", "positions_angstrom": [[2.293, 9.936, 7.431], [7.803, 0.582, 10.185], [7.236, 8.187, 12.061], [3.174, 4.834, 11.301], [10.026, 10.475, 7.637], [8.846, 7.849, 11.799], [7.614, 9.796, 6.328], [3.198, 8.731, 6.837], [0.568, 2.601, 8.904], [3.95, 1.928, 12.608], [9.346, 1.275, 5.54], [3.713, 1.271, 11.12], [1.461, 1.271, 8.912], [9.196, 4.045, 5.671], [7.652, 6.58, 17.689], [6.683, 6.28, 10.004], [8.114, 9.316, 18.818], [6.15, 9.936, 8.483], [1.002, 10.329, 8.331], [7.893, 5.769, 16.333], [3.392, 6.002, 7.713], [3.493, 7.612, 7.99], [1.307, 7.271, 18.843], [0.441, 7.893, 6.037], [5.853, 1.203, 6.522], [0.282, 7.858, 7.678], [1.754, 5.787, 7.78], [6.083, 5.442, 6.979], [8.218, 5.771, 10.385], [5.024, 0.395, 10.704], [0.398, 6.431, 8.489], [9.341, 2.633, 6.46], [6.663, 7.203, 13.221], [3.638, 2.53, 10.118], [2.081, 8.043, 5.765], [0.166, 2.857, 7.362], [4.703, 9.292, 6.355], [3.038, 3.999, 9.898], [6.062, 10.117, 6.867], [10.09, 9.16, 5.456], [8.828, 4.469, 16.506], [6.029, 2.026, 8.982], [4.47, 5.57, 12.008], [9.2, 10.286, 6.231], [0.809, 9.504, 9.727], [1.458, 3.809, 9.537], [0.958, 10.06, 11.252], [9.614, 5.577, 7.893], [10.084, 0.462, 11.636], [8.356, 2.872, 16.634], [9.76, 2.419, 9.888], [6.267, 6.156, 8.422], [7.098, 9.689, 12.517], [4.55, 5.86, 6.512], [6.082, 1.328, 14.158], [10.116, 6.56, 5.525], [7.469, 5.895, 6.206], [5.995, 3.833, 6.983], [8.076, 2.392, 7.44], [6.268, 0.563, 9.656], [4.944, 4.718, 13.367], [9.087, 5.544, 6.316], [8.948, 1.471, 10.939], [3.85, 4.76, 8.683], [10.395, 5.857, 12.278], [5.676, 5.379, 10.921], [6.569, 7.793, 10.59], [9.481, 6.548, 11.094], [6.465, 2.39, 7.465], [8.208, 2.165, 12.22], [0.201, 6.688, 10.035], [9.797, 8.026, 15.436], [6.345, 4.531, 20.925], [8.132, 0.18, 20.398], [4.678, 0.473, 22.535], [8.17, 1.735, 24.114], [8.725, 4.637, 13.694], [1.227, 5.942, 20.402], [5.418, 6.795, 14.715], [6.416, 2.886, 24.543], [8.185, 4.149, 19.188], [6.234, 8.082, 18.208], [9.916, 4.321, 23.012], [4.88, 9.675, 18.773], [4.677, 5.723, 22.529], [9.923, 0.444, 24.488], [1.166, 0.478, 22.53], [4.672, 6.982, 24.111], [10.011, 4.534, 20.943], [9.651, 1.601, 20.375], [9.925, 8.136, 24.541], [8.173, 8.451, 22.728], [4.674, 8.45, 22.722], [6.423, 9.727, 20.979], [0.943, 4.736, 18.763], [4.67, 1.735, 24.114], [6.859, 2.827, 17.271], [4.658, 6.015, 20.334], [8.811, 6.675, 15.214], [6.253, 3.273, 19.12], [6.754, 1.593, 20.136], [1.167, 1.736, 24.113], [2.984, 7.224, 20.609], [1.167, 3.202, 22.721], [1.169, 6.986, 24.108], [2.958, 10.165, 20.707], [1.422, 2.192, 19.424], [10.082, 3.238, 19.239], [6.426, 0.445, 24.486], [4.67, 3.197, 22.719], [2.919, 5.693, 24.473], [9.922, 9.573, 23.014], [8.165, 5.728, 22.53], [2.918, 4.316, 23.009], [8.167, 3.201, 22.723], [1.161, 5.726, 22.528], [4.462, 2.087, 19.269], [2.887, 4.645, 20.759], [10.156, 7.956, 16.99], [10.04, 8.486, 18.933], [4.84, 4.668, 18.833], [2.92, 8.133, 24.539], [3.659, 2.073, 15.234], [4.88, 0.453, 20.315], [9.702, 6.964, 20.189], [6.42, 5.693, 24.487], [5.911, 7.973, 16.195], [6.42, 8.135, 24.544], [2.98, 8.604, 18.876], [6.425, 9.568, 23.017], [8.178, 0.478, 22.532], [1.018, 0.556, 20.407], [8.098, 5.728, 20.417], [6.418, 4.32, 23.013], [1.084, 9.816, 18.862], [9.917, 2.887, 24.541], [2.92, 0.444, 24.481], [8.171, 6.983, 24.115], [2.919, 2.885, 24.539], [6.571, 5.29, 15.467], [9.942, 9.634, 20.859], [1.172, 8.453, 22.717], [9.916, 5.694, 24.483], [2.923, 9.569, 23.014], [9.483, 2.242, 17.587], [2.7, 4.478, 16.694], [4.384, 1.068, 14.104], [8.28, 2.288, 15.12], [6.544, 6.995, 20.064], [8.239, 0.401, 13.789], [4.037, 7.025, 12.541], [4.483, 7.173, 18.584], [2.342, 0.454, 11.288], [6.941, 3.434, 13.7], [2.691, 8.381, 16.957], [9.288, 9.385, 14.86], [1.137, 8.913, 12.327], [0.592, 7.27, 14.705], [2.935, 3.569, 18.651], [0.802, 4.574, 14.468], [1.739, 6.517, 16.758], [2.539, 8.189, 13.708], [3.021, 4.166, 14.7], [10.06, 5.558, 13.947], [3.398, 6.442, 14.997], [3.834, 9.971, 14.099]]}, "structure_after_r2SCAN": {"cell_angstrom": [10.5, 10.5, 30.0], "elements": "O O Si O O O O Si Si O O Si O O O Si O O Si Si Si O O Si O O O Si O O Si Si O O O O O Si Si O O O Si Si O O Si O O Si O O O O O O O O O Si O Si Si O O O O Si Si O O Si O Hf O Hf O Hf Hf O O Hf Hf O O O O Hf O O O O O O O Hf O Hf O Hf O Hf O O Hf O O Hf O O O Hf O Hf O O O O O Hf O O O Hf O O O O Hf Hf O Hf Hf Hf O O O Hf O O O O O Hf O O V O O Gd O O O Gd O O O O Gd O Gd Gd Gd V O O", "tags": "0111010001010011100100100000110011000100101011101110101000011010111101111122111211212222112221121111121221112222222211111211121212211212222112221111111111111111111111", "positions_angstrom": [[2.293, 9.936, 7.431], [7.847, 0.514, 10.12], [7.302, 8.035, 12.094], [3.213, 4.814, 11.309], [10.026, 10.475, 7.637], [8.922, 7.748, 11.803], [7.614, 9.796, 6.328], [3.198, 8.731, 6.837], [0.568, 2.601, 8.904], [4.017, 1.803, 12.729], [9.346, 1.275, 5.54], [3.769, 1.258, 11.19], [1.461, 1.271, 8.912], [9.196, 4.045, 5.671], [7.845, 6.137, 17.648], [6.738, 6.206, 9.991], [8.344, 8.79, 18.763], [6.15, 9.936, 8.483], [1.002, 10.329, 8.331], [8.049, 5.395, 16.253], [3.392, 6.002, 7.713], [3.493, 7.612, 7.99], [1.519, 6.767, 18.779], [0.441, 7.893, 6.037], [5.853, 1.203, 6.522], [0.282, 7.858, 7.678], [1.754, 5.787, 7.78], [6.083, 5.442, 6.979], [8.278, 5.693, 10.351], [5.086, 0.402, 10.746], [0.398, 6.431, 8.489], [9.341, 2.633, 6.46], [6.806, 6.992, 13.233], [3.672, 2.528, 10.202], [2.081, 8.043, 5.765], [0.166, 2.857, 7.362], [4.703, 9.292, 6.355], [3.057, 3.984, 9.909], [6.062, 10.117, 6.867], [10.09, 9.16, 5.456], [9.006, 4.111, 16.391], [6.029, 2.026, 8.982], [4.585, 5.448, 11.976], [9.2, 10.286, 6.231], [0.871, 9.477, 9.716], [1.479, 3.79, 9.542], [1.048, 9.997, 11.252], [9.614, 5.577, 7.893], [10.136, 0.368, 11.605], [8.596, 2.502, 16.53], [9.776, 2.38, 9.882], [6.267, 6.156, 8.422], [7.164, 9.534, 12.555], [4.55, 5.86, 6.512], [6.261, 1.04, 14.149], [10.116, 6.56, 5.525], [7.469, 5.895, 6.206], [5.995, 3.833, 6.983], [8.076, 2.392, 7.44], [6.293, 0.555, 9.656], [5.082, 4.528, 13.269], [9.087, 5.544, 6.316], [8.993, 1.379, 10.895], [3.85, 4.76, 8.683], [10.461, 5.693, 12.212], [5.735, 5.254, 10.844], [6.62, 7.694, 10.62], [9.538, 6.449, 11.09], [6.465, 2.39, 7.465], [8.247, 2.034, 12.163], [0.244, 6.676, 10.032], [9.944, 7.681, 15.412], [6.583, 3.969, 20.811], [8.356, -0.34, 20.311], [4.914, -0.09, 22.413], [8.406, 1.172, 23.992], [8.874, 4.33, 13.608], [1.466, 5.389, 20.3], [5.551, 6.474, 14.689], [6.652, 2.323, 24.42], [8.43, 3.623, 19.094], [6.451, 7.613, 18.22], [10.152, 3.758, 22.889], [5.084, 9.177, 18.682], [4.913, 5.16, 22.407], [10.159, -0.119, 24.366], [1.402, -0.085, 22.408], [4.908, 6.419, 23.989], [10.255, 3.979, 20.834], [9.878, 1.046, 20.209], [10.161, 7.573, 24.419], [8.409, 7.888, 22.605], [4.911, 7.887, 22.6], [6.646, 9.189, 20.862], [1.175, 4.215, 18.651], [4.907, 1.172, 23.992], [7.107, 2.369, 17.174], [4.872, 5.462, 20.236], [8.948, 6.344, 15.154], [6.489, 2.747, 19.037], [6.989, 1.054, 20.023], [1.403, 1.172, 23.99], [3.196, 6.661, 20.523], [1.403, 2.639, 22.599], [1.405, 6.423, 23.985], [3.19, 9.614, 20.596], [1.654, 1.667, 19.342], [10.333, 2.718, 19.15], [6.662, -0.118, 24.363], [4.906, 2.634, 22.597], [3.155, 5.13, 24.351], [10.159, 9.01, 22.892], [8.402, 5.165, 22.408], [3.154, 3.753, 22.886], [8.403, 2.638, 22.601], [1.397, 5.163, 22.405], [4.721, 1.561, 19.18], [3.126, 4.095, 20.634], [10.332, 7.529, 16.949], [10.269, 7.967, 18.905], [5.092, 4.144, 18.713], [3.156, 7.57, 24.417], [3.883, 1.734, 15.356], [5.116, -0.067, 20.225], [9.926, 6.41, 20.11], [6.656, 5.13, 24.365], [6.088, 7.541, 16.212], [6.656, 7.572, 24.422], [3.199, 8.092, 18.816], [6.662, 9.005, 22.894], [8.414, -0.086, 22.41], [1.248, 0.031, 20.307], [8.326, 5.188, 20.319], [6.654, 3.757, 22.891], [1.304, 9.293, 18.785], [10.154, 2.324, 24.419], [3.156, -0.119, 24.359], [8.408, 6.42, 23.993], [3.155, 2.322, 24.417], [6.721, 4.953, 15.379], [10.17, 9.102, 20.761], [1.408, 7.89, 22.595], [10.152, 5.131, 24.361], [3.159, 9.006, 22.892], [9.774, 1.865, 17.415], [2.91, 4.051, 16.531], [4.57, 0.789, 14.152], [8.514, 1.973, 15.0], [6.764, 6.445, 20.013], [8.554, 0.156, 13.717], [4.228, 6.907, 12.547], [4.713, 6.677, 18.546], [2.381, 0.46, 11.287], [7.036, 3.168, 13.672], [2.896, 7.934, 16.893], [9.443, 9.058, 14.869], [1.281, 8.873, 12.34], [0.722, 6.964, 14.627], [3.174, 3.012, 18.454], [0.965, 4.286, 14.356], [1.893, 6.053, 16.664], [2.667, 7.957, 13.735], [3.167, 3.778, 14.504], [10.194, 5.277, 13.885], [3.54, 6.071, 14.909], [4.008, 9.693, 14.107]]}, "run_times": ["melt and quench of 2 cells with the learned potential PET-MAD, 64 runs (166 atoms): 2,123 to 7,068 s each on 4 vCPUs (AMD EPYC, Intel Xeon).", "r²SCAN relaxation in VASP, 128 runs (166 atoms): 1,186 to 7,533 s each on 16 vCPUs (AMD EPYC, Intel Xeon).", "HSE06 single point in VASP, 4 runs (166 atoms): 1,596 to 2,105 s each on 16 vCPUs (AMD EPYC)."]}